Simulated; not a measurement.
{"material": "amorphous Ti₅₀Hf₃₃Al₁₇ oxide", "nominal_atomic_percent": {"Al": 5.83, "Hf": 11.32, "O": 65.69, "Ti": 17.15}, "how_its_cells_were_made": "The learned potential PET-MAD-S 1.6 cooled 6 melts of about 100 atoms (starting temperature 3800 to 4400 K) at 84 to 97 K/ps, with its pressure corrected to DFT's, to 45% of their starting temperature, and then to 300 K in a few ps. VASP, in r²SCAN+rVV10 without spin, then relaxed each glass's atoms and volume at 0 K. Springs kept the hot anions from pairing. So fast a quench leaves more disorder than a real glass has, and the composition may really crystallise or unmix.", "cell": "Number 3 of 6. One cell's values scatter about the glass's.", "atoms_in_the_cell": {"Al": 6, "Hf": 12, "O": 67, "Ti": 17}, "structure": {"method": "A learned potential's quench, last relaxed in r²SCAN+rVV10 by our DFT code.", "cubic_cell_side_angstrom": 10.427, "positions_angstrom": {"Al": [[4.33, 4.03, 0.51], [0.65, 1.88, 8.6], [7.5, 9.19, 1.91], [0.29, 6.17, 4.7], [2.17, 1.49, 0.65], [2.33, 4.78, 8.54]], "Hf": [[2.61, 9.47, 5.45], [7.96, 10.41, 8.98], [10.04, 4.4, 10.01], [9.13, 4.87, 7.09], [7.1, 4.3, 1.18], [4.21, 3.28, 3.37], [8.03, 7.99, 6.43], [4.85, 8.43, 7.42], [9.58, 1.62, 1.57], [9.0, 3.72, 4.02], [3.5, 5.77, 5.95], [5.97, 5.38, 8.84]], "O": [[5.78, 9.22, 1.23], [0.89, 0.15, 4.52], [3.17, 7.27, 0.95], [9.94, 6.09, 8.6], [3.87, 2.25, 0.03], [6.76, 9.89, 3.51], [0.37, 8.47, 1.39], [6.74, 9.14, 7.51], [2.48, 3.23, 4.59], [9.0, 3.54, 8.5], [1.9, 6.25, 7.47], [8.17, 8.86, 0.16], [7.85, 5.35, 10.01], [9.08, 8.45, 8.25], [4.21, 1.7, 7.56], [9.61, 5.58, 3.38], [9.03, 10.13, 2.56], [4.82, 9.61, 5.58], [7.8, 3.87, 5.73], [2.74, 2.26, 2.26], [4.89, 6.4, 7.4], [8.44, 1.06, 0.1], [5.52, 5.68, 0.65], [1.28, 6.3, 2.2], [3.92, 4.79, 9.37], [3.23, 10.25, 0.69], [9.72, 6.46, 0.56], [5.9, 0.58, 9.84], [9.38, 1.71, 5.32], [0.92, 9.02, 6.62], [1.02, 3.61, 8.47], [4.92, 1.09, 2.74], [1.37, 8.21, 9.31], [5.46, 3.35, 1.84], [1.41, 1.53, 6.83], [3.25, 0.92, 4.84], [4.24, 8.44, 9.43], [9.71, 0.75, 8.06], [8.09, 2.06, 3.09], [1.5, 5.35, 10.11], [5.1, 2.59, 5.1], [9.81, 6.85, 6.16], [4.9, 7.22, 2.64], [10.3, 4.5, 5.47], [5.81, 3.78, 7.51], [2.46, 8.75, 3.5], [7.2, 4.87, 3.17], [10.36, 7.91, 3.86], [3.48, 7.74, 5.93], [6.72, 7.23, 5.11], [2.06, 6.09, 4.51], [1.77, 0.74, 9.42], [3.08, 4.06, 6.96], [3.21, 9.7, 7.58], [0.16, 2.76, 3.19], [8.99, 3.66, 1.28], [7.59, 6.21, 7.55], [6.41, 7.36, 9.57], [8.89, 9.65, 5.57], [3.4, 4.74, 2.0], [1.0, 0.62, 1.94], [6.97, 1.56, 7.9], [7.73, 7.47, 2.46], [6.1, 3.52, 9.95], [0.53, 2.46, 0.18], [4.63, 5.29, 4.29], [6.87, 0.98, 5.4]], "Ti": [[1.38, 6.98, 0.51], [1.63, 1.82, 3.65], [3.03, 2.31, 6.32], [10.24, 0.42, 6.23], [2.66, 9.54, 9.29], [8.36, 7.22, 9.61], [5.41, 2.12, 8.88], [4.86, 0.48, 1.0], [8.21, 0.46, 4.17], [9.59, 7.09, 2.34], [3.06, 6.35, 2.79], [5.33, 0.49, 4.5], [5.05, 7.57, 0.58], [0.84, 9.33, 2.92], [0.56, 7.52, 7.68], [6.58, 2.66, 6.35], [6.24, 6.41, 3.62]]}}, "density": {"method": "The volume that VASP's r²SCAN+rVV10 gave after the learned potential's quench.", "known_error": "It was 4% from the measured density (root mean square) in 45 oxide glasses and dense films.", "g_per_cm3": 6.14}, "thermal_conductivity": {"method": "Calculated by the harmonic theory of Allen and Feldman, in r²SCAN+rVV10 without spin, by our plane-wave PAW DFT code. That relaxed the cell's atoms again at its volume, to 0.003 eV/Å, and found its force constants by perturbation theory, at 500 eV and Γ. They were interpolated to 4×4×4 wavevectors, with the long-ranged forces of the Born charges. A mode's diffusivity sums its couplings to the others by the heat flux, and we gave that sum's delta function a Gaussian's standard deviation of 1.3 meV, which is four spacings of the lower half of the modes. The modes have Bose–Einstein statistics, and the structure is frozen at every temperature. Anharmonicity, the long free paths of sound waves, any electrons' heat and a film's interfaces are left out.", "known_error": "It usually reads low, and it failed its check on films. For about 55 bulk oxide glasses at room temperature, it gave a median 0.8 of the measured value, and 0.65 to 1.1 for eight in ten. About a quarter of those were measured as diffusivities, which we multiplied by our own heat capacities. For 19 oxide and nitride films the median was 0.8 too, but that range was 0.5 to 1.6, and it predicted the changes between one laboratory's films no better than assuming none. In–Zn and In–Ga–Zn oxides read 0.45 to 0.75, and no oxide of Hf or Zr could be checked. Other temperatures are nearly unchecked, and the cold values can be much lower still, as Si₃N₄'s was at 100 K.", "at_300_k_w_per_m_k": 1.05, "along_x_y_and_z_at_300_k_w_per_m_k": [1.04, 0.97, 1.13], "by_temperature_w_per_m_k": {"100 K": 0.421, "150 K": 0.647, "200 K": 0.823, "250 K": 0.952, "300 K": 1.05, "400 K": 1.16, "500 K": 1.23, "600 K": 1.27}}, "dielectric_response": {"method": "Perturbation theory in r²SCAN+rVV10 by our DFT code, on a shifted 2×2×2 mesh, with the ions' part from the harmonic modes at Γ. One soft mode can dominate that part in a cell.", "known_error": "These weren't themselves checked against measurements. In 356 oxide cells both constants were a median 2% above those of a method in VASP, whose static constant erred by about 25% against measured oxides. That one was 1.6 to 1.8 times too high for five of nine films with much La or Zr, and only 0.4 to 0.6 of the four highest measured constants, those of Nb₂O₅, SrTa₂O₆, LaLuO₃ and a bismuth borate.", "electronic_dielectric_constant": 4.89, "static_dielectric_constant": 23.0, "mean_born_charges_e": {"Al": 3.27, "Hf": 5.26, "O": -2.49, "Ti": 4.94}}, "run_times": ["r²SCAN+rVV10 relaxation, perturbation theory with a field and Allen–Feldman sums in our DFT code (102 atoms): 605 s on 16 vCPUs (AMD EPYC)."]}